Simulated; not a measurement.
{"property": "binding energies and charge levels of a defect pair", "host": "SiGe, ordered as zinc blende (the real alloy is random)", "formula": "SiGe", "space_group": "F-43m", "defect": "C on a site of Si next to an interstitial O", "symbol": "C_Si–O_i", "method": "The defects' values and the gaps are calculated by DFT, and not measured. The main ones are the hybrid HSE06's, with r²SCAN's beside them where those were obtained. The program is the DFT code, a plane-wave PAW code, at 420 eV, with one mean-value k-point in each supercell. In every functional the cell is held at r²SCAN's lattice, and the host's sites and the distances between them are r²SCAN's. At each charge r²SCAN relaxed many starts in the small cell (sites, bonds made or broken, spins and random moves), and the best of those in the main cell. HSE06 then relaxed the best few at the charges that might be stable, with further starts where a carrier might settle on one atom. In the main cell the lowest states' energies add r²SCAN's change from that k-point to a 2×2×2 mesh. Charged cells have Kumagai and Oba's correction (Phys. Rev. B 89, 195205), by our own code, with the static permittivity. Band edges are the perfect crystal's in the same functional, a hybrid's from a coarse mesh plus r²SCAN's change to a fine one, and they aren't shifted to the measured gap. As a check of the size, r²SCAN's lowest structures were relaxed again in the large cell. There is no spin–orbit coupling, dispersion term or vibrational energy. Each run's spin is collinear and fixed. Open shells with no net spin were tried only on dangling bonds in a covalent crystal, or where some moments had turned over by themselves. Holes on separate anions were mostly tried only with parallel spins, so their net spin is undecided.", "known_error": "Against 60 measured levels of pairs, most of them in Si and none a deep one in an oxide, this method's HSE06 missed by 0.09 eV on average and by at most 0.42, so close levels or spins may be in the wrong order, and 14 of the 60 came out metastable or at or beyond a band's edge. Against 18 measured binding energies HSE06 missed by 0.21 eV on average and by at most 0.74, nearly always binding too strongly. Other functionals' values weren't checked against measurements. Levels in wide-gap oxides and nitrides are probably less sure, since they move with the share of exact exchange. The large cell moved about 95% of r²SCAN's levels and bindings by 0.09 eV or less, though it tends to move a layered host's further. Searching 61 defects again, with three times the random moves, found a lower state in HSE06 for 5 of them, by 0.2 to 0.5 eV, and at 7 of 183 stable charges.", "definitions": "The two parts are nearest neighbours of their kinds of site, and an interstitial lies beside its partner or on an atom beside it. A binding energy is the separate parts' energy less the pair's, so it's positive where they attract. At a fixed charge the parts share it in the cheapest way that their counted states allow, which may leave a hole (h⁺) or an electron (e⁻) to the crystal. At a given Fermi level each has its own stable charge, and electrons come and go at that level. A neutral defect is the lowest of its neutral state and its charged ones with their carriers given to the crystal, at the band's edge or self-trapped. Each charge has the lowest sites, shape and spin that were found for it, so a level may join states on unlike sites. Levels are thermodynamic. Stable charges, structures and unlabelled values are HSE06's. A level at or just beyond an edge is of a localised state, and may lie inside the real gap, above all where HSE06's is too narrow. Another functional's values are for the same charges, from its own valence band, and may lie outside its own gap. They're left out where no such state was obtained in it, or its lowest isn't counted. A state isn't counted if a carrier has over 30% of its weight spread on the far half of the atoms, so shallow, hydrogen-like levels are missing, and such a donor or acceptor shows as charged across the gap. Nor is one in which the host breaks down at an extreme charge, by joining its anions with more holes than the parts bring or by further atoms leaving their sites, though most that have a milder charge's shape do count, as do most pairs with v_O at +2. Such states weren't searched in full. A state's energy is its cell's less the perfect cell's, with its electrons exchanged at the valence band's top and no reservoir for its atoms. Its nearest atoms are in Å from its middle. An atom's moment is the spin in its share of the cell, which can be a neighbour's dangling bond's. A small v is a vacancy.", "notes_with_values_in_HSE06_unless_they_name_another_method": ["Some of these results are doubtful; see the notes after them."], "band_gap_eV": {"HSE06": 1.1, "r2SCAN": 0.77}, "binding_energies": {"at_fixed_charge": [{"reaction": "C_Si(0) + O_i(0) → C_Si–O_i(0)", "binding_eV": {"HSE06": 0.46, "r2SCAN": 0.46, "r2SCAN_in_the_large_cell": 0.45}}], "by_fermi_level_in_HSE06": [{"fermi_level": "the valence band's top", "reaction": "C_Si(0) + O_i(0) → C_Si–O_i(0)", "binding_eV": {"HSE06": 0.46}}, {"fermi_level": "mid-gap", "reaction": "C_Si(0) + O_i(0) → C_Si–O_i(0)", "binding_eV": {"HSE06": 0.46}}, {"fermi_level": "the conduction band's bottom", "reaction": "C_Si(0) + O_i(0) → C_Si–O_i(0)", "binding_eV": {"HSE06": 0.46}}], "between_neutral_defects_in_HSE06": {"binding_eV": {"HSE06": 0.46}, "with_their_carriers_in_the_crystal": []}}, "stable_charges_in_HSE06": [0], "charge_transition_levels": [], "parts_alone": {"C_Si": {"stable_charges_in_HSE06": [0], "charge_transition_levels": []}, "O_i": {"stable_charges_in_HSE06": [0], "charge_transition_levels": []}}, "states": [{"method": "HSE06, with r²SCAN's change to the finer mesh in its energy", "charge": 0, "stable_for_fermi_levels_eV": [0.0, 1.1], "net_spin_μB": 0, "structure": "One C lies on a 4-fold site of Si, with 4 Ge at 2.03 to 2.10 Å. One O lies between the sites, with 1 Si at 1.61 Å and 1 Ge at 1.76 Å. Those two atoms are 2.80 Å apart. Of the host's other atoms, these have drawn apart: Si–Ge from 2.40 to 3.28 Å.", "energy_eV": {"HSE06": -179.299}, "of_which_Kumagai_Oba_correction_eV": 0, "nearest_atoms": ["C -1.00 0.98 -0.07", "O 1.00 -0.98 0.07", "Si 2.07 -2.08 -0.40", "Ge 0.07 -0.09 1.28", "Ge -2.19 2.17 1.09", "Ge 0.31 2.06 -1.31", "Ge -2.08 -0.33 -1.31", "Ge 3.42 -0.58 -1.64", "Ge 0.57 -3.43 -1.63", "Si 1.82 0.94 2.63", "Si -0.96 -1.84 2.62"]}], "search": {"charges_tried": [-2, -1, 0, 1, 2], "r2SCAN_relaxations_in_the_small_cell": 308, "r2SCAN_relaxations_in_the_main_cell": 13, "HSE06_relaxations": 1}, "host_crystal": {"lattice": "relaxed in r²SCAN", "primitive_cell_Å": ["2.7725 -2.7725 0.0000", "-2.7725 0.0000 -2.7724", "2.7725 2.7725 0.0000"], "atoms_Å": ["Ge 2.7725 2.7725 0.0000", "Si 1.3863 -1.3863 -1.3862"], "static_permittivity_in_r2SCAN_xx_yy_zz": [13.0, 13.0, 13.0], "supercells": {"small": {"atoms": 64, "nearest_image_Å": 11.1}, "main": {"atoms": 216, "nearest_image_Å": 16.6, "matrix": [[3, 6, 3], [3, 0, 3], [3, 0, -3]], "k_point": [0.23, -0.23, -0.25]}, "large": {"atoms": 512, "nearest_image_Å": 22.2}}}, "notes_on_the_results": {"notes_with_values_in_HSE06_unless_they_name_another_method": ["C_Si–O_i(0) is metastable: in r²SCAN the same atoms are 0.21 eV lower as another defect, which isn't counted and wasn't itself searched. There: One Ge lies 0.32 Å from a 4-fold site of Si, with 1 C at 2.13 Å, 3 Ge at 2.46 to 2.51 Å and 1 O at 2.98 Å. One C lies 0.38 Å from a 4-fold site of Ge, with 1 O at 1.41 Å, 2 Si at 1.99 Å and 1 Ge at 2.13 Å. One O lies between the sites, with 1 C at 1.41 Å and 1 Si at 1.64 Å.", "C_Si(0) is metastable: in r²SCAN the same atoms are 0.65 eV lower as another defect, which isn't counted and wasn't itself searched. There: One Ge lies 0.33 Å from a 4-fold site of Si, with 1 C at 2.15 Å and 3 Ge at 2.49 Å. One C lies on a 4-fold site of Ge, with 3 Si at 2.00 Å and 1 Ge at 2.15 Å. Those two atoms are 2.15 Å apart."]}, "run_times": ["search of many r²SCAN relaxations, four at a time, in the small cell, 9 runs (64 to 65 atoms): 1,120 to 2,127 s each on 16 vCPUs (AMD EPYC).", "r²SCAN relaxation, in the main cell, 14 runs: 5 to 10 s each on one H100.", "HSE06 band edges, in the primitive cell (2 atoms): 12 s on 32 vCPUs (AMD EPYC).", "r²SCAN band edges, in the primitive cell, 2 runs (2 atoms): 7 to 19 s each on 32 vCPUs (AMD EPYC).", "HSE06 relaxation, in the main cell, 2 runs: 10 to 12 s each on one H100.", "r²SCAN single point, in the main cell on 2×2×2 k-points, 5 runs: 7 to 13 s each on one H100.", "r²SCAN single point, in the main cell: 4 s on one H100.", "r²SCAN relaxation, in the large cell, 2 runs: 13 to 15 s each on one H100."]}